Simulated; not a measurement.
{"formula": "NiSc7I12", "space_group": "R-3", "property": "orbital make-up of the electronic states", "method": {"name": "r²SCAN+rVV10, with Löwdin's projections of the states", "program": "our DFT code", "known_error": "In our tests on 61 crystals, our DFT code and VASP agreed within 0.05 eV on a centre and 1 point on a share nine times in ten, but another choice of orbitals often changes a share by 10 to 60% of itself, and typically moves a centre by 0.1 eV, or by 0.3 for an early metal's d and 0.7 for a metal's p."}, "notes": ["Our DFT code projects the states on free atoms' orbitals, made orthogonal by Löwdin's method, and our own script averages over energy, so counts and shares are approximate.", "A shell's centre is the mean energy of the middle 80% of its filled states, over all its element's atoms, and its marks are the means around their 10% and 90% points. Its count includes its share of the bonds, so a formally empty shell has one too.", "Energies are from the valence-band top, and states are counted down to −12 eV, or −17 for Sc 3d and I 5p. A shell may have gaps between its marks, so its centre is a mean and needn't be a level. Weight in a distant band can pull a mark far out, and the centre too.", "The shares of the highest filled and the lowest empty state are means over any states that are degenerate with them. Those within 0.3 eV can differ, since a flatter band nearby can outweigh that state.", "The rest of the states lies in shells that aren't named, such as most elements' outer s, or in no orbital, as between the atoms. Most metals' empty p shells aren't projected on, so their neighbours' counts and shares take in part of that weight.", "The d shell of Sc is wide enough to take in part of the neighbours' states, so its weight in the filled states can be too high.", "These states are calculated without spin–orbit coupling, which would split I 5p.", "The remaining notes are on the crystal's structure and ground state.", "Without a U, the gap in r²SCAN+rVV10 of a compound with moments on an open d shell can be several times too narrow.", "r²SCAN+rVV10 can choose the wrong magnetic order, or give one to a crystal that really has none."], "caution": "The crystal's structure or ground state is in some doubt; see the notes after the results.", "values": {"filled_shells": {"Ni 3d": {"electrons_per_atom": 8.7, "centre_eV": -2.89, "lower_mark_eV": -3.1, "upper_mark_eV": -2.8}, "Sc 3d": {"electrons_per_atom": 1.8, "centre_eV": -2.6, "lower_mark_eV": -6.7, "upper_mark_eV": -0.4}, "I 5p": {"electrons_per_atom": 5.4, "centre_eV": -4.22, "lower_mark_eV": -5.6, "upper_mark_eV": -2.9}}, "shares_within_0.3_eV_of_the_valence_band_top_percent": {"Sc 3d": 85, "I 5p": 9, "Ni 3d": 1, "the rest": 5}, "shares_within_0.3_eV_of_the_conduction_band_bottom_percent": {"Sc 3d": 82, "Ni 3d": 8, "I 5p": 5, "the rest": 5}, "shares_of_the_highest_filled_state_percent": {"Sc 3d": 85, "I 5p": 9, "Ni 3d": 1, "the rest": 5}, "shares_of_the_lowest_empty_state_percent": {"Sc 3d": 80, "Ni 3d": 9, "I 5p": 4, "the rest": 7}}, "structure": {"cell": {"a": 14.834, "c": 10.084}, "sites": [["Ni", "3a", 0, 0, 0], ["Sc", "3b", 0, 0, 0.5], ["Sc", "18f", 0.0432, 0.1525, 0.8606], ["I", "18f", 0.0225, 0.5865, 0.6621], ["I", "18f", 0.0527, 0.1822, 0.3344]], "relaxed_in": "r²SCAN+rVV10", "starting_structure": "a calculated one from the Materials Cloud three-dimensional crystals database, as copied in the data set Massive Atomic Diversity"}, "ground_state": {"method": "r²SCAN+rVV10", "program": "our DFT code", "energy_above_hull_meV_per_atom": 0, "magnetic_order": "antiferromagnetic", "kind_of_order_is_decided_in_this_method": false}, "notes_on_the_results": {"notes": ["The remaining notes are on the crystal's structure and ground state.", "The magnetic order is undecided, since the lowest states are too close to rank with confidence. The spins lie 9.2 Å or more apart and hardly couple, so they would be paramagnetic at all but the lowest temperatures.", "The ground state's band edges weren't searched for again with spin–orbit coupling, so its gap with that may be too wide."]}, "run_times": {"this_property": ["Our DFT code, r²SCAN+rVV10 single point with density of states (40 atoms, 48 k-points, 196-point k-mesh for the density of states, spin-polarised): 33 min on 16 vCPUs (AMD EPYC)."]}}